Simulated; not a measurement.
{"formula": "LaCr2C2", "space_group": "I4/mmm", "property": "magnetic ordering temperature, exchange couplings and magnons", "method": {"name": "r²SCAN linear response, with a classical Monte Carlo", "program": "The DFT code and UppASD 6.0.2"}, "notes": ["The spins are turned slightly, with all the electrons free to relax, and the energy is mapped on E = −Σ J e·e over pairs of unit vectors, so a positive J favours parallel spins.", "The Curie–Weiss temperature is much rougher than an ordering temperature, and can have the wrong sign where couplings compete.", "A coupling's neighbours are the number of such pairs that an atom of its first site has, on average.", "The remaining notes are on the crystal's structure and ground state.", "r²SCAN puts the magnetic metals Cr, Fe and Co too low in energy beside many of their compounds, so one that has been made can seem unstable, most of all where that element is among its competing phases.", "r²SCAN can give a metal moments that are too large, or that the real one lacks, and can choose the wrong order."], "caution": "Some of these results are doubtful; see the notes after them.", "values": {"neel_temperature_K": 756, "mean_field_temperature_K": 998, "curie_weiss_temperature_K": -57, "model_keeps_the_order": true, "magnon_bandwidth_meV": 605, "fastest_magnon_speed_km_per_s": 110, "slowest_magnon_speed_km_per_s": 78, "mean_spins_with_what_they_induce_μB": {"Cr": 1.17}, "chief_couplings": [{"pair": "Cr–Cr", "distance_Å": 2.43, "neighbours": 4, "spins": "opposed", "J_meV": -30.8}, {"pair": "Cr–Cr", "distance_Å": 3.43, "neighbours": 4, "spins": "parallel", "J_meV": 21.3}, {"pair": "Cr–Cr", "distance_Å": 4.86, "neighbours": 4, "spins": "parallel", "J_meV": 4.9}, {"pair": "Cr–Cr", "distance_Å": 5.43, "neighbours": 8, "spins": "opposed", "J_meV": -2.6}, {"pair": "Cr–Cr", "distance_Å": 5.59, "neighbours": 2, "spins": "opposed", "J_meV": -2.4}, {"pair": "Cr–Cr", "distance_Å": 7.29, "neighbours": 4, "spins": "opposed", "J_meV": 2.8}, {"pair": "Cr–Cr", "distance_Å": 7.41, "neighbours": 8, "spins": "opposed", "J_meV": -0.9}, {"pair": "Cr–Cr", "distance_Å": 7.68, "neighbours": 8, "spins": "parallel", "J_meV": 1.7}]}, "structure": {"cell": {"a": 3.435, "c": 11.188}, "sites": [["La", "2a", 0, 0, 0], ["Cr", "4d", 0, 0.5, 0.25], ["C", "4e", 0, 0, 0.3475]], "relaxed_in": "r²SCAN", "starting_structure": "a calculated one from the Alexandria database"}, "ground_state": {"method": "r²SCAN", "program": "dft", "energy_above_hull_meV_per_atom": 88, "magnetic_order": "antiferromagnetic"}, "notes_on_the_results": {"notes": ["The state that began with all its spins parallel has moments of quite other sizes, and lies 66 meV per spin above this order in r²SCAN, which is far less than in the model. So its spins don't follow the model, and none of these values can be relied on.", "In this calculation it is a metal.", "All of one atom's couplings add up to: Cr +258 meV. In such a sum each counts as positive where it favours this order. The model fades them out between 12 and 24 Å, and each sum is of the faded ones, though the chief couplings are given whole. In the model, parallel spins lie 136 meV per spin above this order, with the structure held.", "In the model this order is stable against every small turn, so no spiral, canting or other order lies lower.", "Moments this small change their size as they turn, which the model leaves out, so the temperatures may be wrong by a factor of two or more.", "The magnons are from linear spin-wave theory without anisotropy. The higher magnons would be broadened by the electrons' spin flips. The model holds these small moments at a fixed size, so its magnons may be far off.", "The response is on a k-mesh of 1,728 points, with a smearing of 0.1 eV.", "A metal's distant couplings converge slowly. In our test on 142 metals of up to 16 atoms, by the force theorem, a k-mesh 1.5 times as fine, with the couplings faded out by 36 Å, changed the mean-field temperature by a median 1%. It changed those stiffnesses and magnon speeds that we would give as values by a median 3%, and one in ten by over 14%, and it reversed the order's stability against small turns in 9 of the metals."]}, "run_times": {"this_property": ["r²SCAN single point (5 atoms, 243 k-points, spin-polarised, light settings): 7 s on 4 vCPUs (Intel Xeon).", "r²SCAN single point with exchange couplings (5 atoms, 1,728 k-points, spin-polarised): 12 min on 4 vCPUs (Intel Xeon).", "UppASD, classical Heisenberg Monte Carlo temperature scan with the model's ground state and spin waves (2 spins and 1,740 couplings per cell, supercells of some thousands of spins): 5.6 min on 4 vCPUs (AMD EPYC).", "Together these used 72 vCPU-minutes."]}}